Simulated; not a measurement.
{"formula": "Fe3S8", "space_group": "R-3", "property": "relaxed structure and formation energy", "method": {"name": "r²SCAN", "program": "dft", "known_error": "On magnetic metals in our tests, it missed measured formation enthalpies by 0.08 eV per atom and volumes by 2% on average. Its competing phases and elements may have used any of our builds. Put on one zero, their energies agreed within 0.13 meV per atom in nine of ten, but about one magnetic run in fifty ended in another state."}, "notes": ["A learned potential took the relaxation's first steps, and DFT finished it. No distortion of lower symmetry was looked for, except any that an order of spins or orbitals brings, so the crystal may be unstable against one.", "The hull is built from a list of measured and predicted phases of these elements, in the same method. Most of those were relaxed by a learned potential and then loosely by DFT, which in a few left the potential's cell as it was.", "In our tests the cohesive energies of 22 transition metals missed by 0.4 eV per atom on average, and a compound carries its elements' errors in proportion.", "The states at the Fermi level are averaged over about 0.1 eV.", "A label such as S1 counts that element's sites, in the structure's order.", "Our list of phases has no other structure of this formula, so none was compared.", "Without a U, r²SCAN can turn an insulating sulfide or selenide with moments into a metal, as r²SCAN did GaV₄S₈ in our tests, though most such metals had no gap in HSE06 either.", "r²SCAN can give a metal moments that are too large, or that the real one lacks, and can choose the wrong order."], "values": {"formation_energy_eV_per_atom": -0.346, "energy_above_hull_meV_per_atom": 77, "cohesive_energy_eV_per_atom": 3.77, "band_gap_eV": 0.0, "states_at_fermi_level_per_eV_per_atom": 0.12, "unenhanced_sommerfeld_coefficient_mJ_per_K2_per_mol_of_atoms": 0.27, "density_g_per_cm3": 4.26, "volume_Å3_per_atom": 15.01, "magnetic_order": "ferromagnetic", "kind_of_order_is_decided_in_this_method": true, "net_moment_μB_per_formula_unit": 2.0, "dimensions_of_bonding": 3, "is_polar": false, "nearest_neighbours_Å": {"S–S": 2.07, "Fe–S": 2.25}, "neighbours": {"Fe": "6 S (2 at 2.25, 2 at 2.26 and 2 at 2.30 Å) [FeS₆ octahedron, angles 86 to 94°]", "S1": "1 S at 2.17 Å and 3 Fe at 2.30 Å", "S2": "1 S at 2.07 Å and 2 Fe at 2.25 and 2.26 Å"}, "shortest_distances_of_other_pairs_Å": {"Fe–Fe": 3.87}, "lowest_mixture_of_other_formulas": [{"formula": "FeS2", "space_group": "Pnnm", "share_of_atoms": 0.818, "formation_energy_eV_per_atom": -0.518, "structure_is_from": "the Materials Project"}, {"formula": "S", "share_of_atoms": 0.182}], "energy_above_that_mixture_meV_per_atom": 77}, "structure": {"cell": {"a": 7.786, "c": 9.434}, "sites": [["Fe", "9d", 0.5, 0, 0.5], ["S", "6c", 0, 0, 0.115], ["S", "18f", 0.0204, 0.2726, 0.3654]], "relaxed_in": "r²SCAN", "before_relaxation": {"source": "a calculated one from the Alexandria database", "space_group": "R-3", "cell": {"a": 7.783, "c": 9.438}, "sites": [["Fe", "9d", 0.5, 0, 0.5], ["S", "6c", 0, 0, 0.1172], ["S", "18f", 0.0189, 0.2725, 0.3655]]}}, "notes_on_the_results": {"notes": ["Through its 6 S, Fe shares corners with 8 Fe (Fe–S–Fe 116 to 118°).", "The formation energy is relative to ferromagnetic bcc Fe and orthorhombic S₈.", "The FeS₂ in the mixture lies 11 meV per atom below its usual form, which is in space group Pa-3 (COD 7700358).", "It has no gap, as the valence and conduction bands overlap, by at least 0.33 eV."]}, "run_times": {"relaxation_and_ground_state": ["The learned potential PET-OMat, first guess at the structure, which DFT may not use (11 atoms): 12 s on 4 vCPUs (AMD EPYC).", "r²SCAN single point, 2 runs (11 atoms): 10 s (54 k-points, spin-polarised) and 11 s (250 k-points, light settings) on 4 vCPUs.", "r²SCAN single point, 23 runs (spin-polarised): from 4 s (11 atoms, 196 k-points, light settings) to 2.5 min (44 atoms, 200 k-points) on 16 vCPUs (AMD EPYC), summing to 12 min.", "r²SCAN relaxation, 8 runs (spin-polarised): from 12 s (11 atoms, 250 k-points, 6 steps) to 4.0 min (44 atoms, 75 k-points, 7 steps) on 16 vCPUs (AMD EPYC), summing to 8.2 min.", "r²SCAN single point with band energies, 5 runs (11 atoms, 800 k-points, spin-polarised): from 13 s (bands at 10 k-points) to 42 s (bands at 760 k-points) on 16 vCPUs (AMD EPYC), summing to 1.8 min.", "Together these used 5.9 vCPU-hours."]}}